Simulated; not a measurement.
{"formula": "Y6GaBi2", "space_group": "P-62m", "property": "surface energy and work function", "of": {"face": "(1 1 -2 0)", "terminations": ["Y, with 2 Y at 0.32 Å beneath it as cut", "2 Y, with GaBi2 at 0.99 Å beneath it as cut"]}, "method": {"name": "r²SCAN+rVV10 on a slab", "program": "dft", "known_error": "In our r²SCAN tests on four faces of Fe and Ni, work functions were 0.25 to 1.0 eV too low, and Fe's mean surface energy matched measurement; other magnets' are untested."}, "notes": ["The slab was started in the crystal's magnetic order, and no other was tried at the face.", "The surface stress is rough: in our test on one face of a metal, it went from 0.8 to 1.9 N/m with the mesh and the thickness.", "The moments are sizes, for each element's outermost atoms, however deep those lie. Each is within a sphere whose radius is about 0.4 of its atom's shortest bond, so a change in that bond at the face changes the value by that alone.", "The cut breaks 16.0 Y–Y (3.63 to 3.66 Å), 12.8 Y–Bi (3.20 to 3.33 Å) and 1.6 Y–Ga (3.32 Å) bonds per nm², for the two new faces together.", "The slab's two sides differ, so its energy and stress are their means, and any pair of numbers is in the order of the terminations.", "The slab is bare and stoichiometric. A learned potential (PET-OMat) chose its cut and starting positions, from which r²SCAN+rVV10 relaxed it, with its middle held. A reconstruction may have been missed, and no other thickness was tried.", "The values leave out spin–orbit coupling.", "The remaining notes are on the crystal's structure and ground state.", "r²SCAN+rVV10 can give a metal moments that are too large, or that the real one lacks, and can choose the wrong order."], "structure": {"cell": {"a": 8.23, "c": 4.382}, "sites": [["Y", "3f", 0.4039, 0, 0], ["Y", "3g", 0.7596, 0, 0.5], ["Ga", "1a", 0, 0, 0], ["Bi", "2d", "1/3", "2/3", 0.5]], "relaxed_in": "r²SCAN+rVV10", "starting_structure": "a calculated one, made by putting other elements into a structure from the Materials Project or the Crystallography Open Database and relaxing it with the learned potential PET-OMat", "slab": {"atoms": 27, "thickness_A": 12.3, "surface_cell": {"a": 4.38, "b": 14.26, "gamma": 90.0}}}, "values": {"mean_surface_energy_J_per_m2": 1.08, "work_function_eV": [3.2, 2.94], "mean_tensile_surface_stress_averaged_over_directions_N_per_m": 0.9, "outer_atoms_move_out_from_slab_middle_A": [{"Y": 0.06}, {"Y": -0.02}], "moment_within_spheres_of_topmost_atoms_μB": [{"Y": 0.15}, {"Y": 0.35}], "their_moment_within_spheres_in_the_crystal_μB": [{"Y": 0.37}, {"Y": 0.37}]}, "ground_state": {"method": "r²SCAN+rVV10", "program": "dft", "energy_above_hull_meV_per_atom": 0, "magnetic_order": "ferromagnetic"}, "run_times": {"this_property": ["The learned potential PET-OMat, first guess at the structure, which DFT may not use (9 atoms): 6 s on 4 vCPUs (Intel Xeon).", "The learned potential PET-OMat, screening and relaxations of candidate slabs, 3 runs (at most 96 atoms): from 23 s (1 face) to 4.2 min (10 faces) on 16 vCPUs (AMD EPYC), summing to 5.3 min.", "r²SCAN+rVV10 relaxation in a fixed cell, 3 runs (spin-polarised, cell with vacuum): from 2.2 min (18 atoms, 45 k-points, 6 steps) to 9.2 min (27 atoms, 25 k-points, 5 steps) on 16 vCPUs (Intel Xeon), summing to 16 min.", "r²SCAN+rVV10 single point, 6 runs (spin-polarised): from 34 s (9 atoms, 735 k-points) to 10 min (27 atoms, 52 k-points, cell with vacuum) on 16 vCPUs (Intel Xeon), summing to 17 min.", "Together these used 10 vCPU-hours.", "These runs were for 3 cuts of its faces together."]}}